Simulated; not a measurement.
{"material": "amorphous SiO₂/largely crystalline HfO₂ with an oxide layer of 50% Ho and 50% W", "family": "dipole layers between amorphous silica and largely crystalline hafnia", "design": {"dopant": "W", "codopant": "Ho", "share": 50}, "added_cations_1e14_per_cm2": {"Ho": 3.63, "W": 3.63}, "method": "Learned potentials made this structure. NEP89 quenched the two films, and PET-MAD relaxed them, and then, with every mass set to 25 u, melted the middle of the stack at 5000 K, held it at 3200 K for 4.5 ps, cooled it to 1400 K in 9 ps and then to 100 K, and relaxed it. r²SCAN in our DFT code at 500 eV (PAW, Γ point, dipole correction) then relaxed it for up to 12 steps, towards 0.12 eV/Å. Atoms tagged 0 stayed where the potentials put them, and those tagged 2 moved as one body. The undoped stacks' and crystalline oxides' values were calculated beforehand in our DFT code, with the same PAW files. A threshold shift is the vacuum step of a blank, which is the same stack with a layer of HfO₂, less this stack's. The learned potential is poor for open 4f shells, so it melted Y in place of Ho, and only the DFT relaxation tells the two apart. There Ho is trivalent, with its 4f electrons held in the core, so their levels are left out of the gap.", "check_against_measurements": "This method missed its check: for six elements, differences between mean shifts were 0.32 V off, where 0.25 was allowed and predicting no change gives 0.44. That supports a large change's direction, and not its size. The other quantities are unchecked. No measured shift was compared for Ho. No measured shift was compared for W.", "limits": "There is no silicon channel, gate metal or fixed charge, and the layer was put at the interface by hand. The potentials have no explicit long-range electrostatics. PET-MAD's energies favour large dipoles more than r²SCAN's do, so it probably exaggerates differences between layers. The slab's free faces can set its gap. The melt's height is fixed by an assumed volume for each oxide, which the added thickness mostly repeats.", "note": "This is one small glass. Its step scatters from glass to glass by 0.6 to 1.2 V, depending on the layer, so only the mean of many is a prediction. A state's shares are as our DFT code divides it among the atoms, and another division would give other shares.", "caution": "Some of these results are doubtful; see the notes after them.", "zero_of_the_shifts": "The blank only adds HfO₂ to HfO₂, which should shift nothing, yet its vacuum step lies 0.26 ± 0.05 V from that of the stack with no layer, for an unknown cause. So the zero of these shifts is unsure by about that much, and those from the blank were mostly more negative than the measured ones. This layer's mean shift is negative from the blank and positive from the stack with no layer, so the calculation doesn't show which way it moves a threshold.", "threshold_shift_of_all_cells_V": {"mean": -0.226, "standard_error": 0.082, "cells": 126, "mean_from_the_stack_with_no_layer": 0.037}, "r2SCAN": {"vacuum_step_hafnia_less_silica_eV": -1.843, "slab_gap_eV": 3.833, "highest_filled_state_shares": {"O": 0.95, "Si": 0.01, "Hf": 0.02, "Ho": 0.01, "W": 0.01}, "lowest_empty_state_shares": {"O": 0.38, "Si": 0.01, "Hf": 0.02, "Ho": 0.02, "W": 0.57}, "threshold_shift_V": 0.421, "largest_force_left_eV_per_angstrom": 0.103, "dopants": {"Ho": {"effective_coordination_number": 4.94, "oxygen_bond_angstrom": 2.209, "share_of_its_oxygens_on_Si": 0.44, "share_of_its_oxygens_on_Hf": 0.5}, "W": {"effective_coordination_number": 4.15, "oxygen_bond_angstrom": 1.797, "share_of_its_oxygens_on_Si": 0.18, "share_of_its_oxygens_on_Hf": 0.47}}, "Si_O_Si_bridges": 42, "oxygens_on_one_Si": 12, "O_O_bonds": 0}, "structure_from_the_learned_potentials": {"cell_angstrom": [10.5, 10.5, 30.0], "elements": "O O Si O O O O O O Si Si O Si Si Si O O O Si O O O Si O O O Si Si O O Si O O O Si O Si O O Si O O O O O Si O Si O Si Si O O Si Si Si O O O O O Si O O O O Si Si O O O O Hf Hf O Hf O O Hf O Hf O O Hf Hf O Hf O Hf O O O O O O Hf O O O O O Hf O Hf O O Hf Hf O O Hf O O O O O O O O O Hf O O O O Hf O O Hf Hf Hf O O Hf O Hf Hf O O O O O Hf O O Ho O O O O O W W Ho Ho Ho O W O O O O O O O O O O O W", "tags": "10000100011111010100010000011110100100011101110110011100100100010010101011121212111122212122221111112211112121212221212212112212111122222222112211111111111111111111111111", "positions_angstrom": [[5.283, 4.638, 10.079], [2.27, 1.735, 8.341], [4.449, 5.534, 6.143], [8.019, 7.15, 5.15], [8.524, 3.012, 6.375], [1.517, 3.777, 9.656], [5.318, 6.712, 5.402], [0.569, 9.319, 8.591], [6.514, 10.289, 7.641], [2.925, 0.769, 9.514], [2.906, 8.438, 13.161], [5.689, 8.617, 9.584], [1.428, 1.458, 16.401], [0.415, 0.97, 11.433], [6.81, 8.898, 8.458], [0.418, 7.941, 14.827], [5.598, 1.404, 5.778], [8.324, 9.035, 9.08], [6.651, 0.181, 6.043], [6.735, 7.722, 7.348], [9.37, 0.597, 7.794], [4.092, 1.313, 12.811], [8.494, 4.187, 7.488], [1.124, 5.967, 8.266], [9.398, 8.479, 6.841], [2.342, 7.92, 7.119], [1.857, 1.486, 6.753], [10.422, 3.407, 9.841], [4.342, 1.137, 10.203], [2.493, 6.869, 13.331], [7.037, 3.113, 12.705], [7.057, 4.287, 8.188], [3.97, 5.002, 12.222], [2.818, 5.676, 6.049], [5.484, 4.293, 8.533], [1.764, 2.963, 15.792], [4.62, 2.615, 6.276], [8.17, 0.663, 5.606], [8.886, 5.684, 7.071], [5.267, 8.526, 11.162], [9.993, 10.102, 11.554], [5.727, 6.973, 11.495], [1.88, 10.378, 6.521], [3.741, 8.554, 11.755], [10.066, 2.028, 10.508], [1.2, 5.379, 9.762], [4.791, 5.529, 7.738], [2.487, 5.615, 12.346], [5.828, 9.952, 11.745], [1.972, 9.331, 7.754], [1.638, 6.504, 6.8], [8.618, 3.283, 12.709], [0.709, 1.648, 12.822], [5.391, 5.381, 11.524], [9.27, 1.555, 6.471], [6.573, 7.714, 5.728], [10.197, 4.977, 10.514], [0.367, 1.914, 6.194], [4.869, 4.063, 5.543], [6.392, 2.024, 11.688], [4.868, 2.918, 7.877], [9.285, 6.987, 6.189], [3.149, 9.836, 8.746], [1.446, 4.51, 12.897], [9.59, 3.572, 8.516], [6.321, 9.27, 5.256], [5.135, 0.965, 11.656], [9.541, 9.507, 8.097], [1.795, 0.641, 10.654], [3.066, 2.214, 5.956], [2.053, 6.183, 10.84], [0.346, 6.641, 5.798], [4.686, 4.45, 20.779], [8.592, 4.343, 20.732], [2.234, 3.78, 18.586], [3.136, 0.757, 23.312], [6.615, 0.134, 21.072], [8.386, 9.849, 22.834], [6.63, 6.599, 19.29], [6.635, 7.444, 24.847], [3.434, 9.873, 16.29], [10.4, 3.486, 20.38], [10.152, 5.886, 21.183], [4.755, 9.78, 20.658], [10.136, 6.005, 23.324], [3.132, 4.631, 24.797], [8.389, 3.34, 24.42], [1.403, 6.321, 19.218], [4.887, 8.592, 24.418], [5.921, 6.804, 14.508], [1.387, 7.121, 23.031], [4.885, 1.876, 23.027], [4.886, 7.123, 23.029], [3.134, 9.881, 24.78], [8.356, 0.208, 18.963], [8.482, 9.769, 20.652], [2.866, 8.511, 17.668], [9.391, 5.601, 14.969], [9.772, 7.292, 17.412], [10.036, 0.542, 21.22], [10.134, 7.443, 24.846], [3.136, 6.004, 23.324], [2.898, 8.655, 20.514], [1.522, 4.639, 20.529], [6.713, 6.573, 17.244], [4.752, 5.655, 19.139], [6.635, 6.007, 23.321], [2.98, 4.277, 16.756], [10.14, 2.19, 24.84], [4.412, 2.93, 17.415], [8.386, 8.595, 24.418], [2.958, 3.299, 20.921], [8.391, 4.599, 22.841], [1.39, 1.875, 23.022], [1.382, 9.846, 22.833], [5.181, 2.762, 19.947], [6.638, 9.887, 24.79], [10.445, 8.794, 20.129], [4.892, 9.848, 22.834], [10.141, 4.633, 24.798], [1.408, 10.057, 20.76], [3.136, 2.187, 24.847], [6.625, 5.445, 21.075], [3.979, 6.135, 16.64], [4.882, 4.597, 22.841], [4.886, 3.34, 24.422], [7.986, 2.769, 19.819], [6.637, 4.634, 24.792], [3.294, 1.984, 19.244], [3.272, 7.258, 19.135], [9.946, 7.002, 19.444], [3.251, 0.595, 21.217], [8.385, 7.124, 23.029], [10.138, 0.756, 23.314], [6.636, 2.193, 24.843], [1.386, 8.59, 24.418], [6.636, 0.758, 23.315], [3.139, 7.441, 24.85], [10.136, 9.885, 24.789], [8.388, 1.875, 23.027], [8.035, 7.908, 20.018], [1.451, 1.081, 19.558], [1.389, 3.339, 24.42], [1.386, 4.595, 22.838], [4.17, 3.722, 15.074], [9.734, 5.038, 12.807], [3.572, 8.837, 14.561], [4.838, 0.877, 15.667], [1.523, 9.258, 12.927], [6.878, 2.495, 16.845], [9.606, 7.329, 12.505], [5.421, 7.136, 16.107], [10.487, 6.624, 15.904], [6.559, 1.515, 18.804], [2.468, 2.34, 13.691], [9.936, 1.763, 19.054], [9.105, 9.67, 14.131], [10.169, 8.943, 13.018], [8.467, 5.541, 19.135], [6.473, 2.733, 14.205], [2.65, 1.005, 17.425], [6.551, 4.645, 12.354], [1.93, 0.467, 15.198], [5.269, 8.093, 19.648], [5.314, 8.88, 16.497], [4.656, 0.355, 18.993], [3.15, 5.882, 21.176], [1.397, 5.644, 16.313], [10.483, 1.467, 17.027], [5.463, 2.515, 15.743]]}, "structure_after_r2SCAN": {"cell_angstrom": [10.5, 10.5, 30.0], "elements": "O O Si O O O O O O Si Si O Si Si Si O O O Si O O O Si O O O Si Si O O Si O O O Si O Si O O Si O O O O O Si O Si O Si Si O O Si Si Si O O O O O Si O O O O Si Si O O O O Hf Hf O Hf O O Hf O Hf O O Hf Hf O Hf O Hf O O O O O O Hf O O O O O Hf O Hf O O Hf Hf O O Hf O O O O O O O O O Hf O O O O Hf O O Hf Hf Hf O O Hf O Hf Hf O O O O O Hf O O Ho O O O O O W W Ho Ho Ho O W O O O O O O O O O O O W", "tags": "10000100011111010100010000011110100100011101110110011100100100010010101011121212111122212122221111112211112121212221212212112212111122222222112211111111111111111111111111", "positions_angstrom": [[5.287, 4.662, 10.079], [2.27, 1.735, 8.341], [4.449, 5.534, 6.143], [8.019, 7.15, 5.15], [8.524, 3.012, 6.375], [1.563, 3.782, 9.607], [5.318, 6.712, 5.402], [0.569, 9.319, 8.591], [6.514, 10.289, 7.641], [2.974, 0.779, 9.5], [3.003, 8.549, 13.128], [5.687, 8.622, 9.568], [1.888, 1.649, 16.464], [0.531, 1.03, 11.466], [6.81, 8.898, 8.458], [0.632, 8.103, 14.825], [5.598, 1.404, 5.778], [8.324, 9.034, 9.082], [6.651, 0.181, 6.043], [6.735, 7.722, 7.348], [9.37, 0.597, 7.794], [4.262, 1.432, 12.764], [8.494, 4.187, 7.488], [1.124, 5.967, 8.266], [9.398, 8.479, 6.841], [2.342, 7.92, 7.119], [1.857, 1.486, 6.753], [10.463, 3.427, 9.826], [4.416, 1.146, 10.151], [2.568, 6.979, 13.278], [7.221, 3.141, 12.547], [7.057, 4.287, 8.188], [4.096, 5.086, 12.284], [2.818, 5.676, 6.049], [5.484, 4.293, 8.533], [2.208, 3.149, 15.823], [4.62, 2.615, 6.276], [8.17, 0.663, 5.606], [8.886, 5.684, 7.071], [5.332, 8.569, 11.15], [10.095, 10.175, 11.624], [5.804, 7.022, 11.508], [1.88, 10.378, 6.521], [3.802, 8.626, 11.704], [10.174, 2.032, 10.494], [1.275, 5.382, 9.755], [4.791, 5.529, 7.738], [2.611, 5.692, 12.33], [5.912, 9.997, 11.708], [1.972, 9.331, 7.754], [1.638, 6.504, 6.8], [8.795, 3.364, 12.508], [0.868, 1.759, 12.825], [5.485, 5.422, 11.509], [9.27, 1.555, 6.471], [6.573, 7.714, 5.728], [10.292, 4.996, 10.531], [0.367, 1.914, 6.194], [4.869, 4.063, 5.543], [6.532, 2.064, 11.544], [4.868, 2.918, 7.877], [9.285, 6.987, 6.189], [3.149, 9.836, 8.746], [1.594, 4.576, 12.903], [9.59, 3.572, 8.516], [6.321, 9.27, 5.256], [5.252, 1.022, 11.582], [9.541, 9.507, 8.097], [1.895, 0.662, 10.682], [3.066, 2.214, 5.956], [2.192, 6.17, 10.795], [0.346, 6.641, 5.798], [5.166, 4.797, 20.813], [9.068, 4.691, 20.78], [2.728, 4.094, 18.566], [3.61, 1.1, 23.362], [7.095, 0.51, 21.156], [8.859, 10.192, 22.883], [7.115, 6.97, 19.368], [7.108, 7.787, 24.896], [3.845, 9.995, 16.192], [10.872, 3.828, 20.43], [10.63, 6.242, 21.233], [5.244, 10.16, 20.707], [10.609, 6.348, 23.373], [3.605, 4.974, 24.846], [8.863, 3.683, 24.469], [1.883, 6.65, 19.288], [5.361, 8.935, 24.467], [6.776, 6.896, 14.523], [1.861, 7.464, 23.08], [5.358, 2.219, 23.076], [5.36, 7.466, 23.078], [3.607, 10.224, 24.83], [8.794, 0.6, 19.018], [8.943, 10.146, 20.688], [3.419, 8.662, 17.653], [9.895, 5.583, 15.058], [10.289, 7.396, 17.444], [10.502, 0.907, 21.26], [10.608, 7.786, 24.896], [3.61, 6.347, 23.373], [3.359, 9.05, 20.528], [1.996, 4.961, 20.555], [7.286, 6.931, 17.349], [5.227, 6.013, 19.164], [7.109, 6.35, 23.37], [3.474, 4.481, 16.695], [10.613, 2.534, 24.889], [4.857, 3.108, 17.389], [8.86, 8.938, 24.468], [3.443, 3.647, 20.923], [8.864, 4.942, 22.89], [1.864, 2.218, 23.071], [1.855, 10.19, 22.882], [5.656, 3.14, 19.934], [7.112, 10.23, 24.839], [10.924, 9.184, 20.106], [5.365, 10.191, 22.884], [10.614, 4.976, 24.847], [1.876, 10.436, 20.8], [3.61, 2.53, 24.896], [7.093, 5.795, 21.134], [4.664, 6.187, 16.401], [5.355, 4.94, 22.89], [5.359, 3.683, 24.471], [8.458, 3.164, 19.79], [7.11, 4.977, 24.841], [3.78, 2.306, 19.221], [3.756, 7.581, 19.252], [10.436, 7.358, 19.496], [3.724, 0.953, 21.268], [8.858, 7.467, 23.079], [10.611, 1.099, 23.363], [7.109, 2.537, 24.892], [1.86, 8.934, 24.467], [7.109, 1.101, 23.364], [3.612, 7.784, 24.899], [10.609, 10.228, 24.838], [8.861, 2.218, 23.076], [8.526, 8.281, 20.058], [1.925, 1.458, 19.597], [1.862, 3.683, 24.469], [1.86, 4.939, 22.888], [4.58, 3.795, 15.006], [9.922, 5.074, 12.846], [3.763, 8.96, 14.47], [5.265, 0.976, 15.694], [1.64, 9.401, 12.945], [7.302, 2.75, 16.744], [9.816, 7.337, 12.522], [6.073, 7.265, 16.044], [10.938, 6.735, 15.907], [7.028, 1.93, 18.768], [2.645, 2.426, 13.674], [10.401, 2.105, 19.111], [9.156, 9.627, 14.138], [10.294, 8.976, 13.052], [8.944, 5.905, 19.226], [6.798, 2.698, 14.074], [3.116, 1.138, 17.441], [6.66, 4.66, 12.288], [2.3, 0.677, 15.206], [5.749, 8.434, 19.773], [5.723, 9.004, 16.239], [5.19, 0.708, 19.045], [3.627, 6.225, 21.226], [1.982, 5.937, 16.246], [10.958, 1.694, 17.122], [5.868, 2.627, 15.666]]}, "notes_on_the_results": {"known_limit": "Where our DFT code holds a lanthanide's 4f shell in the core, it uses pslibrary's PAW files with an added f projector. That projector was set by agreement with VASP, so a repeat in VASP isn't wholly independent. "}, "run_times": ["melt and quench of 2 cells with the learned potential PET-MAD, 64 runs (170 atoms): 2,266 to 6,085 s each on 4 vCPUs (AMD EPYC, Intel Xeon).", "r²SCAN relaxation in our DFT code, 127 runs (170 atoms): 151 to 2,371 s each on 16 vCPUs (AMD EPYC, Intel Xeon).", "HSE06 single point in our DFT code, 4 runs (170 atoms): 523 to 592 s each on 16 vCPUs (AMD EPYC)."]}